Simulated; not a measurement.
{"formula": "BaZnO2", "space_group": "R-3m", "property": "orbital make-up of the electronic states", "method": {"name": "r²SCAN, with Löwdin's projections of the states", "program": "our DFT code", "known_error": "In our tests on 61 crystals, our DFT code and VASP agreed within 0.05 eV on a centre and 1 point on a share nine times in ten, but another choice of orbitals often changes a share by 10 to 60% of itself, and typically moves a centre by 0.1 eV, or by 0.3 for an early metal's d and 0.7 for a metal's p."}, "notes": ["Our DFT code projects the states on free atoms' orbitals, made orthogonal by Löwdin's method, and our own script averages over energy, so counts and shares are approximate.", "A shell's centre is the mean energy of the middle 80% of its filled states, over all its element's atoms, and its marks are the means around their 10% and 90% points. Its count includes its share of the bonds, so a formally empty shell has one too.", "What a shell has below the lowest energy that is counted, as in the 2s bands of N, O and F, is left out, so its count can be short.", "In our tests against measurement (in arXiv:1505.05245 and arXiv:2007.11150), r²SCAN put the d states of Zn and Cd 1.6 to 3.2 eV too high.", "Energies are from the valence-band top, and states are counted down to −12 eV, or −17 for Ba 5p and Zn 3d. A shell may have gaps between its marks, so its centre is a mean and needn't be a level. Weight in a distant band can pull a mark far out, and the centre too.", "The shares of the highest filled and the lowest empty state are means over any states that are degenerate with them. Those within 0.3 eV can differ, since a flatter band nearby can outweigh that state.", "The empty d shell of Ba is projected on for the shares, and not for the counts.", "The d shell of Ba is wide enough to take in part of the neighbours' states, so its weight in the filled states can be too high.", "These states are calculated without spin–orbit coupling, which would split Ba 5p.", "The remaining notes are on the crystal's structure and ground state.", "The gap in r²SCAN is typically 20 to 30% too narrow, by our tests."], "caution": "Some of these results are doubtful; see the notes after them.", "values": {"filled_shells": {"Ba 5p": {"electrons_per_atom": 5.9, "centre_eV": -10.21, "lower_mark_eV": -10.5, "upper_mark_eV": -9.4}, "Zn 3d": {"electrons_per_atom": 9.8, "centre_eV": -5.65, "lower_mark_eV": -5.9, "upper_mark_eV": -4.7}, "O 2p": {"electrons_per_atom": 5.4, "centre_eV": -1.31, "lower_mark_eV": -3.8, "upper_mark_eV": -0.3}}, "shares_within_0.3_eV_of_the_valence_band_top_percent": {"O 2p": 86, "Zn 3d": 6, "Ba 5d": 3, "the rest": 5}, "shares_within_0.3_eV_of_the_conduction_band_bottom_percent": {"O 2p": 21, "Zn 3d": 8, "Ba 5d": 1, "the rest": 70}, "shares_of_the_highest_filled_state_percent": {"O 2p": 89, "Zn 3d": 6, "the rest": 5}, "shares_of_the_lowest_empty_state_percent": {"O 2p": 18, "Zn 3d": 8, "the rest": 74}}, "structure": {"cell": {"a": 4.107, "c": 18.247}, "sites": [["Ba", "3a", 0, 0, 0], ["Zn", "3b", 0, 0, 0.5], ["O", "6c", 0, 0, 0.4045]], "relaxed_in": "r²SCAN", "starting_structure": "a calculated one from the Alexandria database"}, "ground_state": {"method": "r²SCAN", "program": "our DFT code", "energy_above_hull_meV_per_atom": 155, "magnetic_order": "none"}, "notes_on_the_results": {"notes": ["The highest energy at which Ba 5p holds most of the states is −9.95 eV, and the next band begins 3.85 eV above that.", "The rest of the states lies in shells that aren't named, such as most elements' outer s, or in no orbital, as between the atoms. At the conduction-band bottom it is so large that the named shells are a poor description. Most metals' empty p shells aren't projected on, so their neighbours' counts and shares take in part of that weight.", "The remaining notes are on the crystal's structure and ground state.", "The crystal lies 155 meV per atom above another structure of this formula, a measured one (COD 1540010) in space group P3_121."]}, "run_times": {"this_property": ["Our DFT code, r²SCAN single point with density of states, 2 runs (4 atoms, 7×7×7 k-mesh, 16×16×16 k-mesh for the density of states): 17 to 19 s each on 4 vCPUs (AMD EPYC).", "Of these, the runs added for the analysis of the shells (methods run: r²SCAN) used 76 vCPU-seconds.", "Of these, the runs added for the analysis of the band edges (methods run: r²SCAN) used 68 vCPU-seconds.", "A calculation may also rest on runs that weren't added for it."]}}